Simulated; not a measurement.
{"formula": "Zr2TiNi3PdAs4", "space_group": "Pm", "property": "electric field gradients and quadrupole couplings", "method": {"name": "r²SCAN", "program": "our DFT code", "known_error": "In our tests on 74 crystals, 83 quadrupole couplings of various elements lay typically 10% from the measured ones, and within 25% four times in five, though small ones can be far off."}, "notes": ["The gradients are for atoms at rest. Vzz is the tensor's principal value of largest size. A coupling is the size of eQVzz/h, for the isotope's tabulated quadrupole moment Q (Stone, IAEA, INDC(NDS)-0833, 2021). A site's number counts its element's sites in the structure's order."], "caution": "Some of these results are doubtful; see the notes after them.", "structure": {"cell": {"a": 6.541, "b": 3.774, "c": 7.249, "beta": 90.39}, "sites": [["Zr", "1a", 0, 0, 0], ["Zr", "1a", 0.4913, 0, 0.1374], ["Ti", "1b", 0.5491, 0.5, 0.515], ["Ni", "1a", 0.4008, 0, 0.7614], ["Ni", "1b", 0.1864, 0.5, 0.264], ["Ni", "1b", 0.6459, 0.5, 0.8792], ["Pd", "1a", 0.8924, 0, 0.3944], ["As", "1a", 0.2746, 0, 0.4574], ["As", "1a", 0.7636, 0, 0.7091], ["As", "1b", 0.2789, 0.5, 0.924], ["As", "1b", 0.7834, 0.5, 0.1934]], "relaxed_in": "r²SCAN", "starting_structure": "a calculated one from the Open Quantum Materials Database"}, "values": {"sites": {"Zr1": {"Vzz_1e21_V_per_m2": -2.74, "asymmetry": 0.29, "isotope": "91Zr", "quadrupole_coupling_size_MHz": 11.7, "highest_NQR_line_MHz": 3.44}, "Zr2": {"Vzz_1e21_V_per_m2": -2.71, "asymmetry": 0.3, "isotope": "91Zr", "quadrupole_coupling_size_MHz": 11.5, "highest_NQR_line_MHz": 3.4}, "Ti": {"Vzz_1e21_V_per_m2": 3.49, "asymmetry": 0.9, "isotope": "49Ti", "quadrupole_coupling_size_MHz": 20.8, "highest_NQR_line_MHz": 4.08}, "Ni1": {"Vzz_1e21_V_per_m2": -2.53, "asymmetry": 0.12, "isotope": "61Ni", "quadrupole_coupling_size_MHz": 9.91, "highest_NQR_line_MHz": 4.97}, "Ni2": {"Vzz_1e21_V_per_m2": 1.45, "asymmetry": 0.12, "isotope": "61Ni", "quadrupole_coupling_size_MHz": 5.68, "highest_NQR_line_MHz": 2.85}, "Ni3": {"Vzz_1e21_V_per_m2": 3.81, "asymmetry": 0.15, "isotope": "61Ni", "quadrupole_coupling_size_MHz": 14.9, "highest_NQR_line_MHz": 7.49}, "Pd": {"Vzz_1e21_V_per_m2": null}, "As1": {"Vzz_1e21_V_per_m2": 2.51, "asymmetry": 0.75, "Vzz_axis": "towards a neighbouring Pd", "isotope": "75As", "quadrupole_coupling_size_MHz": 18.9, "highest_NQR_line_MHz": 10.3}, "As2": {"Vzz_1e21_V_per_m2": -12.5, "asymmetry": 0.5, "Vzz_axis": "towards a neighbouring Zr", "isotope": "75As", "quadrupole_coupling_size_MHz": 94.3, "highest_NQR_line_MHz": 49.1}, "As3": {"Vzz_1e21_V_per_m2": 11.1, "asymmetry": 0.05, "Vzz_axis": "towards a neighbouring Ni", "isotope": "75As", "quadrupole_coupling_size_MHz": 83.8, "highest_NQR_line_MHz": 41.9}, "As4": {"Vzz_1e21_V_per_m2": 7.88, "asymmetry": 0.32, "Vzz_axis": "towards a neighbouring Ni", "isotope": "75As", "quadrupole_coupling_size_MHz": 59.3, "highest_NQR_line_MHz": 30.1}}}, "ground_state": {"method": "r²SCAN", "program": "our DFT code", "energy_above_hull_meV_per_atom": 53, "magnetic_order": "none"}, "notes_on_the_results": {"notes": ["In 10²¹ V/m², Vzz comes out as −3.87 (asymmetry 0.63) at Pd. That isn't given as a value, since it's what is left of large parts that cancel, on which our codes have disagreed.", "By Löwdin's projections, As2's p orbital along the axis of Vzz holds 1.36 electrons, and the two across it 1.26 each on average; As3's p orbital along the axis of Vzz holds 1.24 electrons, and the two across it 1.33 each on average; As4's p orbital along the axis of Vzz holds 1.28 electrons, and the two across it 1.32 each on average. These counts move charge from anions to cations, so they compare only between sites with like neighbours, and to about 0.03 electron. In our tests an imbalance of under 0.2 electron followed the gradient poorly.", "The gradient at Ni1, Ni2 and Ni3 is less sure than the known error says. In our repeats of gradients over 0.3 × 10²¹ V/m² that passed our other checks, our DFT code's and VASP's sizes differed by over a quarter at 17 of 48 sites of Ni and 12 of 44 of Ir, against 4% of all others.", "At Zr1, Zr2, Ti, Ni1, Ni2 and Ni3, a coarser mesh of k-points may change the gradient by up to a quarter, or by 0.04 × 10²¹ V/m² where it is small.", "Where the asymmetry is near 1, Vzz's sign and axis say little."]}, "run_times": {"this_property": ["Our DFT code, r²SCAN single point with electric field gradients, 2 runs (11 atoms): 35 s (500 k-points) and 2.1 min (1,008 k-points) on 16 vCPUs (Intel Xeon).", "Our DFT code, r²SCAN single point (11 atoms, 500 k-points): 74 s on 16 vCPUs (Intel Xeon).", "Together these used 62 vCPU-minutes."]}}